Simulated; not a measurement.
{"formula": "Sr3CaGe2", "space_group": "Ibam", "property": "refractive index and optical absorption", "method": {"name": "r²SCAN by independent particles, moved to HSE06's gap, without excitons, local fields, phonons or spin–orbit coupling", "program": "dft", "known_error": "In our tests on 54 crystals with direct gaps over 1.2 eV, it missed the refractive index measured below the gap by 3% on average, while Abbe numbers were about a quarter too high, and absorption near the edge was often only half the measured."}, "structure": {"cell": {"a": 7.453, "b": 15.444, "c": 7.129}, "sites": [["Sr", "4a", 0, 0, 0.25], ["Sr", "8j", 0.1928, 0.3107, 0], ["Ca", "4b", 0.5, 0, 0.25], ["Ge", "8j", 0.2313, 0.6135, 0]], "relaxed_in": "r²SCAN", "starting_structure": "a calculated one from the Alexandria database"}, "values": {"refractive_index_at_long_wavelengths": 3.56, "electronic_permittivity": 12.7, "refractive_index_at_589_nm": 4.06, "refractive_index_at_589_nm_by_polarisation": {"along a": 4.08, "along b": 4.5, "along c": 3.55}, "birefringence_at_long_wavelengths": 0.23, "birefringence_at_589_nm": 0.951, "abbe_number": null, "onset_of_direct_absorption_at_1_per_μm_eV": 0.99, "onset_above_band_gap_eV": 0.24, "onset_of_direct_absorption_at_10_per_μm_eV": 1.36, "direct_absorption_at_589_nm_per_μm": 49, "efficiency_of_an_ideal_solar_cell_0.5_μm_thick_by_direct_absorption_percent": 21.5}, "ground_state": {"method": "r²SCAN", "program": "dft", "energy_above_hull_meV_per_atom": 68, "magnetic_order": "none"}, "notes_on_the_results": {"notes": ["Every transition is moved up by 0.04 eV, which makes the least direct gap 0.82 eV, as in HSE06. The band gap in HSE06 is 0.76 eV, and without phonons nothing is absorbed between the two.", "The transition across r²SCAN's least direct gap, at Γ, is forbidden or nearly so: its Kane energy 2|p|²/m is under 0.01 eV. The first transition at that point whose mean Kane energy is 1 eV or more lies 0.14 eV higher.", "Some polarisation reaches 1 per μm at 0.97 eV, and at 1.05 eV all of them do, a spread of 0.08 eV. By axis, it is first reached at 1.05 eV along a, 1.00 eV along b and 0.97 eV along c.", "Up to 8 eV, the mean ε₂, smoothed by 0.1 eV, has peaks of 20 at 2.4 eV and 3.1 at 6.4 eV.", "Light of 589 nm lies above the direct gap, so the index there is the real part of a complex one, which we haven't tested and which can change fast with the wavelength. The mean index doesn't rise from 656 nm to 486, where it is 4.54 and 3.22, so it has no Abbe number.", "Sunlight (AM1.5G) offers 57.3 mA/cm² above the band gap of 0.76 eV, of which a film 500 nm thick on a mirror, with no reflection at its front, absorbs 49.4 by direct transitions. With only the radiative loss of a perfect absorber with that gap, a film's efficiency would be 21.5%.", "The onsets share the error of HSE06's gap. In our tests on 27 semiconductors to which it gave under 1 eV, HSE06 missed the measured gap by 0.2 eV on average.", "The remaining notes are on the crystal's structure and ground state.", "At its size, the gap in r²SCAN is typically 20 to 40% too narrow, by our tests, and can be under half the real one."]}, "run_times": {"this_property": ["HSE06 single point with band energies (12 atoms, 48 k-points, bands at 3 k-points): 30 s on 16 vCPUs (AMD EPYC).", "r²SCAN single point with independent-particle optics (12 atoms, 75 k-points, 179 bands, k·p interpolation between the k-points): 83 s on 4 vCPUs (AMD EPYC).", "r²SCAN single point with independent-particle optics (12 atoms, 75 k-points, 1 k-point for the optics, 61 empty bands): 27 s on 4 vCPUs (AMD EPYC).", "Together these used 15 vCPU-minutes."]}}